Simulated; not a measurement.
{"formula": "Cu2Al2TeS3", "space_group": "C2", "property": "spontaneous polarisation and its reversal", "method": {"name": "r²SCAN, with a search for a non-polar structure from which the Berry phase could be followed, at 0 K", "program": "The DFT code, with our own scripts for that search", "known_error": "The error of these figures isn't known, since our tests against measurement counted no such run."}, "notes": ["Of six far references that were found, DFT was given only the two that a learned potential, PET-OMat, chose after relaxing each itself. No value here is the potential's.", "References were sought only in the crystal's primitive cell. An antipolar order that needs a larger cell wasn't tried, and could lie far lower, even below the crystal.", "The search can miss a real ferroelectric, as in our tests it did NaNO₂, which reverses by turning its groups.", "The values leave out spin–orbit coupling.", "The remaining notes are on the crystal's structure and ground state.", "r²SCAN puts Cu's and Ag's filled d levels too high, so such a compound's gap is typically 0.6 to 1.1 eV too narrow, and can close."], "caution": "Some of these results are doubtful; see the notes after them.", "values": {"spontaneous_polarisation_μC_per_cm2": null, "switching_barrier_upper_bound_meV_per_atom": null, "polar_well_depth_upper_bound_meV_per_atom": null, "ideal_switching_field_upper_bound_MV_per_cm": null}, "structure": {"cell": {"a": 12.073, "b": 5.477, "c": 5.485, "beta": 116.09}, "sites": [["Cu", "4c", 0.1373, 0, 0.8612], ["Al", "4c", 0.1321, 0.5441, 0.4006], ["Te", "2a", 0, 0.2658, 0], ["S", "2b", 0, 0.7727, 0.5], ["S", "4c", 0.25, 0.2785, 0.7402]], "relaxed_in": "r²SCAN", "starting_structure": "a calculated one from the Open Quantum Materials Database"}, "ground_state": {"method": "r²SCAN", "program": "dft", "energy_above_hull_meV_per_atom": 46, "magnetic_order": "none"}, "notes_on_the_results": {"notes": ["This run failed a check, so its figures are only in these notes, as calculated, and aren't given as values. The non-polar structure that was found is so distant that, without a firm path to it, it says little of the polar well.", "No polarisation or barrier is given. The reference is a non-polar structure halfway to the reversed crystal, but it has no gap, or one under 0.15 eV, in r²SCAN (whose gaps are usually too narrow). Each atom is taken straight to a nearby place of its kind in the reversed copy, so routes on which a group turns far, and most on which layers slide, aren't tried.", "Relaxed with its symmetry held, the reference has space group C2/m, and came out 352 meV per atom above the crystal.", "With its own axes and origin, it has a = 8.546 Å, b = 7.475 Å, c = 6.51 Å and beta = 129.3°, with Cu at 4i (0.1684, 0, 0.5366), Al at 4i (0.3766, 0, 0.2146), Te at 2a (0, 0, 0), S at 2b (0, 0.5, 0) and S at 4h (0, 0.2652, 0.5).", "The reference lies so high that it says little of how firmly the crystal is polar, and no depth is given for the polar well.", "The search found only far references, which take a large shear, or a shift of over 1.2 Å for some atom or 0.56 Å as a root mean square. A real crystal may well not switch by so long a route."]}, "run_times": {"this_property": ["The learned potential PET-OMat, screening of polarisation-switching paths (8 atoms, 6 paths): 29 s on 4 vCPUs (AMD EPYC).", "r²SCAN relaxation (8 atoms, 64 k-points, 25 steps): 39 s on 4 vCPUs (AMD EPYC).", "r²SCAN relaxation, 5 runs (8 atoms): from 15 s (225 k-points, 11 steps) to 44 s (648 k-points, 7 steps) on 16 vCPUs (AMD EPYC), summing to 1.9 min.", "Together these used 34 vCPU-minutes."]}}